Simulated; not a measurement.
{"formula": "LiBaBiS3", "space_group": "Pnma", "property": "refractive index and optical absorption", "method": {"name": "r²SCAN with spin–orbit coupling, by independent particles, with the shift that would give HSE06's gap without the coupling, and without excitons, local fields or phonons", "program": "dft", "known_error": "In our tests it missed 15 measured gaps of compounds of Tl, Pb or Bi by 0.4 eV on average, mostly too low, and eight refractive indices were 4% too high."}, "notes": ["Each transition is smeared by 0.1 eV, which limits how well an onset is placed.", "The remaining notes are on the crystal's structure and ground state.", "Without spin–orbit coupling, the gap in r²SCAN of a compound of Pb, Bi or Po can be far wider than the real one, as it is in PbTe and Bi₂Te₃.", "With spin–orbit coupling a gap in r²SCAN is usually too narrow, so it needn't be nearer the real one than the gap without."], "structure": {"cell": {"a": 10.474, "b": 4.16, "c": 13.619}, "sites": [["Li", "4c", 0.2456, 0.25, 0.2208], ["Ba", "4c", 0.2557, 0.25, 0.4959], ["Bi", "4c", 0.0045, 0.25, 0.7483], ["S", "4c", 0.0584, 0.25, 0.1159], ["S", "4c", 0.2528, 0.25, 0.8196], ["S", "4c", 0.4318, 0.25, 0.1145]], "relaxed_in": "r²SCAN", "starting_structure": "a guess, made by putting other elements into another crystal's structure, and relaxing or resizing it with learned potentials"}, "values": {"refractive_index_at_long_wavelengths": 2.86, "electronic_permittivity": 8.16, "refractive_index_at_589_nm": 3.27, "refractive_index_at_589_nm_by_polarisation": {"along a": 3.5, "along b": 3.36, "along c": 3.05}, "birefringence_at_long_wavelengths": 0.298, "birefringence_at_589_nm": 0.444, "abbe_number": null, "onset_of_direct_absorption_at_1_per_μm_eV": 1.69, "onset_above_band_gap_eV": 0.37, "onset_of_direct_absorption_at_10_per_μm_eV": 1.94, "direct_absorption_at_589_nm_per_μm": 12, "efficiency_of_an_ideal_solar_cell_0.5_μm_thick_by_direct_absorption_percent": 21.3}, "ground_state": {"method": "r²SCAN", "program": "dft", "energy_above_hull_meV_per_atom": 0, "magnetic_order": "none"}, "notes_on_the_results": {"notes": ["Every transition is moved up by 0.29 eV, which without the coupling would make the least direct gap 2.34 eV, as in HSE06. The coupling narrows r²SCAN's least direct gap by 0.69 eV, to 1.35 eV, which the shift makes 1.65 eV. It narrows r²SCAN's band gap by 0.81 eV, and the same change turns the 2.13 eV in HSE06 into 1.32 eV.", "Some polarisation reaches 1 per μm at 1.65 eV, and at 1.78 eV all of them do, a spread of 0.13 eV. By axis, it is first reached at 1.65 eV along a, 1.78 eV along b and 1.77 eV along c.", "Up to 9 eV, the mean ε₂, smoothed by 0.1 eV, has peaks of 10 at 3.5 eV and 10 at 5.1 eV.", "Light of 589 nm lies above the direct gap, so the index there is the real part of a complex one, which we haven't tested and which can change fast with the wavelength. The mean index doesn't rise from 656 nm to 486, where it is 3.54 and 3.31, so it has no Abbe number.", "Sunlight (AM1.5G) offers 35.5 mA/cm² above the band gap of 1.32 eV, of which a film 500 nm thick on a mirror, with no reflection at its front, absorbs 22.9 by direct transitions. With only the radiative loss of a perfect absorber with that gap, a film's efficiency would be 21.3%. With so indirect a gap a real film also absorbs with a phonon's help, as silicon does, and could be far more efficient.", "Without the coupling, by the same functional and shift, absorption would reach 1 per μm at 2.34 eV, which is 0.21 eV above its band gap of 2.13 eV; the spread between polarisations would be 0.55 eV; the index at 589 nm would be 3.10; a film's efficiency would be 13.7%."]}, "run_times": {"this_property": ["r²SCAN single point (24 atoms, 20 k-points): 29 s on 4 vCPUs (Intel Xeon).", "r²SCAN single point (24 atoms, 72 k-points): 8 s on 16 vCPUs (AMD EPYC).", "HSE06 single point with band energies (24 atoms, 24 k-points, bands at 6 k-points): 59 s on 32 vCPUs (Intel Xeon).", "r²SCAN+SOC single point with band energies (24 atoms, 20 k-points, with a search for the band edges over many further k-points): 16 s on 16 vCPUs (AMD EPYC).", "r²SCAN+SOC single point with independent-particle optics (24 atoms, 24 k-points, 648-point k-mesh for the optics, 440 bands): 9.6 min on 16 vCPUs (AMD EPYC).", "r²SCAN single point with independent-particle optics (24 atoms, 24 k-points, 648-point k-mesh for the optics, 220 bands): 52 s on 16 vCPUs (AMD EPYC).", "r²SCAN single point with independent-particle optics (24 atoms, 36 k-points, 18-point k-mesh for the optics, 220 bands, k·p interpolation between the k-points): 1.9 min on 4 vCPUs (AMD EPYC).", "Together these used 3.6 vCPU-hours."]}}